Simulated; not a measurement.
{"formula": "LiBaCrF6", "space_group": "P2_1/c", "property": "relaxed structure and formation energy", "method": {"name": "r²SCAN+U (U = 1 eV on Cr)", "program": "dft", "known_error": "On oxides and halides with a U in our tests, it missed measured formation enthalpies by 0.03 eV per atom and volumes by 1% on average. Its competing phases and elements may have used one too. Put on one zero, their energies agreed within 0.13 meV per atom in nine of ten, but about one magnetic run in fifty ended in another state."}, "notes": ["The hull is built from a list of measured and predicted phases of these elements, in the same method. Most of those were relaxed by a learned potential and then loosely by DFT, which in a few left the potential's cell as it was.", "The energies of the metals with a U, and of O₂, F₂ and Cl₂, each have a shift that is fitted to measured formation enthalpies.", "In our tests on fluorides of Cr and Co, the method favoured the metal's higher valence by about 0.2 eV per metal atom, which bears on the energy above the hull.", "A label such as F1 counts that element's sites, in the structure's order.", "The formation energy is relative to bcc Li, bcc Ba, Cr's fitted energy and F₂'s fitted energy.", "Our list of phases has no other structure of this formula, so none was compared.", "In our tests on five chlorides and bromides, the gap in r²SCAN with a U was up to 1.5 eV too narrow. We have tested no fluoride, whose gap may be several eV too narrow.", "r²SCAN+U can choose the wrong magnetic order, or give one to a crystal that really has none."], "caution": "Some of these results are doubtful; see the notes after them.", "structure": {"cell": {"a": 5.379, "b": 10.381, "c": 8.618, "beta": 91.04}, "sites": [["Li", "4e", 0.2403, 0.0899, 0.1791], ["Ba", "4e", 0.3021, 0.6862, 0.0029], ["Cr", "4e", 0.2393, 0.0876, 0.7685], ["F", "4e", 0.077, 0.6598, 0.6941], ["F", "4e", 0.1032, 0.5826, 0.2922], ["F", "4e", 0.1649, 0.0921, 0.5504], ["F", "4e", 0.3398, 0.104, 0.979], ["F", "4e", 0.3971, 0.2476, 0.242], ["F", "4e", 0.4605, 0.5053, 0.7989]], "relaxed_in": "r²SCAN+U (U = 1 eV on Cr)", "before_relaxation": {"source": "a calculated one from the Materials Project", "space_group": "P2_1/c", "cell": {"a": 5.488, "b": 10.601, "c": 8.803, "beta": 90.79}, "sites": [["Li", "4e", 0.2408, 0.0887, 0.1791], ["Ba", "4e", 0.3015, 0.6867, 0.0032], ["Cr", "4e", 0.2391, 0.0882, 0.7691], ["F", "4e", 0.0766, 0.6601, 0.6912], ["F", "4e", 0.1037, 0.5818, 0.2921], ["F", "4e", 0.1604, 0.093, 0.5527], ["F", "4e", 0.3414, 0.1044, 0.9784], ["F", "4e", 0.3982, 0.2473, 0.2421], ["F", "4e", 0.4611, 0.5065, 0.8011]]}}, "values": {"formation_energy_eV_per_atom": -3.516, "energy_above_hull_meV_per_atom": 3, "band_gap_eV": 4.14, "gap_is_direct": true, "least_direct_gap_eV": 4.14, "density_g_per_cm3": 4.28, "volume_Å3_per_atom": 13.37, "magnetic_order": "ferromagnetic", "kind_of_order_is_decided_in_this_method": false, "net_moment_μB_per_formula_unit": 3.0, "dimensions_of_bonding": 3, "is_polar": false, "nearest_neighbours_Å": {"Li–F": 1.82, "Cr–F": 1.89, "Ba–F": 2.61}, "neighbours": {"Li": "5 F (4 at 1.82 to 1.92 and 1 at 2.74 Å) [2 more F at 3.23 to 3.31 Å]", "Ba": "12 F at 2.61 to 3.18 Å", "Cr": "6 F (2 at 1.89, 2 at 1.92 and 2 at 1.93 Å) [CrF₆ octahedron, angles 83 to 96°]", "F1": "1 Cr at 1.89 Å, 2 Ba at 2.61 and 2.92 Å and 1 Li at 2.74 Å", "F2 and F6": "1 Li at 1.84 to 1.87 Å, 1 Cr at 1.92 to 1.93 Å and 2 Ba at 2.72 to 3.18 Å", "F3": "1 Cr at 1.92 Å and 3 Ba (1 at 2.73, 1 at 3.01 and 1 at 3.07 Å)", "F4": "1 Li at 1.82 Å, 1 Cr at 1.89 Å and 1 Ba at 2.91 Å", "F5": "1 Li at 1.92 Å, 1 Cr at 1.93 Å and 2 Ba at 2.77 and 2.78 Å"}, "shortest_distances_of_other_pairs_Å": {"Li–Cr": 3.21, "Ba–Cr": 3.58, "Li–Ba": 3.75}, "lowest_mixture_of_other_formulas": [{"formula": "BaCrF5", "space_group": "P2_12_12_1", "share_of_atoms": 0.778, "formation_energy_eV_per_atom": -3.615, "structure_is_from": "the Materials Project"}, {"formula": "LiF", "space_group": "Fm-3m", "share_of_atoms": 0.222, "formation_energy_eV_per_atom": -3.182, "structure_is_from": "the Materials Project"}], "energy_above_that_mixture_meV_per_atom": 3}, "notes_on_the_results": {"notes": ["DFT reaches this structure both by itself and after a learned potential has taken the relaxation's first steps. No distortion of lower symmetry was looked for, except any that an order of spins or orbitals brings, so the crystal may be unstable against one.", "The lowest orders that were compared lie within 1 meV per magnetic atom of each other, so in this method the crystal would order only below about 10 K, if at all, unless other pairs of spins couple more strongly.", "Through its 5 F, Li shares edges with 3 Ba and 1 Cr, and corners with 3 Ba and 3 Cr. Through its 12 F, Ba shares faces with 3 Ba and 2 Cr, edges with 3 Li, 1 Ba and 2 Cr, and corners with 3 Li, 2 Ba and 2 Cr. Through its 6 F, Cr shares faces with 2 Ba, edges with 1 Li and 2 Ba, and corners with 3 Li and 2 Ba.", "The relaxed crystal is itself among the listed phases, one from the Materials Project, and the Materials Project or the COD lists a sample in its space group.", "The magnetic order is undecided, since the lowest states are too close to rank with confidence.", "The gap depends on the order: in r²SCAN+U and on the same k-points, another state, with opposed spins and no net moment, has a gap that is 0.10 eV wider.", "Occupations of the d shells' natural orbitals, out of 1 for each spin, with U = 1 eV on Cr: Cr, majority 0.98 × 2, 0.97, 0.25, 0.24 and minority 0.20, 0.19, 0.09 × 3.", "The band gap is direct, at the zone-boundary point k = (0.5, 0, 0). Both edges of the gap belong to the majority spin. The valence bands are as high at Γ, to within 0.01 eV. Here k is in the reciprocal axes of the conventional cell."]}, "run_times": {"relaxation_and_ground_state": ["The learned potential PET-OMat, first guess at the structure, which DFT may not use (36 atoms): 11 s on 4 vCPUs (AMD EPYC).", "r²SCAN+U single point, 20 runs (spin-polarised): from 11 s (36 atoms, 24 k-points, light settings) to 89 s (36 atoms, 84 k-points) on 16 vCPUs (AMD EPYC), summing to 10 min.", "r²SCAN+U single point (36 atoms, 24 k-points, light settings): 43 s on 4 vCPUs (AMD EPYC).", "r²SCAN+U relaxation, 2 runs (36 atoms, spin-polarised): 19 s (12 k-points, 5 steps) and 39 s (24 k-points, 7 steps) on 16 vCPUs (AMD EPYC).", "r²SCAN+U single point with band energies, 2 runs (36 atoms, 84 k-points, spin-polarised): 50 s (bands at 35 k-points) and 68 s (bands at 75 k-points) on 16 vCPUs (AMD EPYC).", "Together these used 3.5 vCPU-hours."]}}